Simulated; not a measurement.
{"material": "amorphous Hf₆₄Lu₃₀Ti₆ oxide", "nominal_atomic_percent": {"Hf": 22.46, "Lu": 10.53, "O": 64.91, "Ti": 2.11}, "how_its_cells_were_made": "The learned potential PET-MAD-S 1.6 cooled 6 melts of about 98 atoms (starting temperature 4000 to 4500 K) at 97 to 270 K/ps, with its pressure corrected to DFT's, to 45% of their starting temperature, and then to 300 K in a few ps. VASP, in r²SCAN+rVV10 without spin, then relaxed each glass's atoms and volume at 0 K. Springs kept the hot anions from pairing. So fast a quench leaves more disorder than a real glass has, and the composition may really crystallise or unmix.", "cells": 5, "density": {"method": "The volume that VASP's r²SCAN+rVV10 gave after the learned potential's quench.", "known_error": "It was 4% from the measured density (root mean square) in 45 oxide glasses and dense films.", "g_per_cm3": 9.1}, "thermal_conductivity": {"method": "Calculated by the harmonic theory of Allen and Feldman, in r²SCAN+rVV10 without spin, by our plane-wave PAW DFT code. That relaxed each cell's atoms again at its volume, to 0.003 eV/Å, and found its force constants by perturbation theory, at 500 eV and Γ. They were interpolated to 4×4×4 wavevectors, with the long-ranged forces of the Born charges. A mode's diffusivity sums its couplings to the others by the heat flux, and we gave that sum's delta function a Gaussian's standard deviation of 1.1 meV, which is four spacings of the lower half of the modes. The modes have Bose–Einstein statistics, and the structure is frozen at every temperature. Anharmonicity, the long free paths of sound waves, any electrons' heat and a film's interfaces are left out.", "known_error": "It usually reads low, and it failed its check on films. For about 55 bulk oxide glasses at room temperature, it gave a median 0.8 of the measured value, and 0.65 to 1.1 for eight in ten. About a quarter of those were measured as diffusivities, which we multiplied by our own heat capacities. For 19 oxide and nitride films the median was 0.8 too, but that range was 0.5 to 1.6, and it predicted the changes between one laboratory's films no better than assuming none. In–Zn and In–Ga–Zn oxides read 0.45 to 0.75, and no oxide of Hf or Zr could be checked. Other temperatures are nearly unchecked, and the cold values can be much lower still, as Si₃N₄'s was at 100 K.", "numerical_tests": "In tests on three to fourteen oxide cells each, other k-points, a higher cutoff or HSE06 moved the value at 300 K by under 2%. Twice the atoms moved Al₂O₃'s by 2%, and SiO₂'s by −1 ± 8%. VASP's force constants, with our own sum, agreed within 3% in two cells.", "cautions": ["Some of these results are doubtful; see the notes after them."], "at_300_k_w_per_m_k": 0.798, "its_standard_error_over_the_cells": 0.008, "by_cell_at_300_k_w_per_m_k": {"1": 0.814, "2": 0.804, "3": 0.771, "4": 0.808, "5": 0.793}, "thermal_diffusivity_at_300_k_mm2_per_s": 0.32, "by_temperature_w_per_m_k": {"100 K": 0.394, "150 K": 0.542, "200 K": 0.656, "250 K": 0.739, "300 K": 0.798, "400 K": 0.872, "500 K": 0.913, "600 K": 0.938}, "notes_on_the_results": {"cautions": ["In cell 3, some interpolated modes away from Γ are imaginary, and are left out."]}}, "minimum_thermal_conductivity": {"method": "Cahill and Pohl's formula, for comparison, with the speeds of sound from Voigt's averages of VASP's r²SCAN+rVV10 elastic constants. For those a learned potential proposed how the ions follow a strain.", "known_error": "For about 75 oxides and nitrides, the value at 300 K was a median 1.0 times the measured one, and 0.7 to 1.6 for eight in ten. Such cells' Young's moduli average about a fifth under the measured ones, so the speeds are probably a tenth low.", "longitudinal_and_transverse_speeds_km_per_s": [4.64, 2.41], "at_300_k_w_per_m_k": 0.88, "at_high_temperature_w_per_m_k": 0.96}, "thermodynamics": {"method": "Our harmonic sums over the same r²SCAN+rVV10 modes of our DFT code, at constant volume.", "known_error": "They weren't checked against measurements. They leave out anharmonicity, expansion, the glass transition and the configurational entropy.", "heat_capacity_j_per_g_k": {"100 K": 0.119, "150 K": 0.175, "200 K": 0.218, "250 K": 0.251, "300 K": 0.274, "400 K": 0.304, "500 K": 0.321, "600 K": 0.331}, "vibrational_entropy_at_300_k_j_per_k_and_mole_of_atoms": 21.1, "zero_point_energy_mev_per_atom": 65.3}, "vibrations": {"method": "Our sums over the same harmonic r²SCAN+rVV10 modes and Allen–Feldman diffusivities of our DFT code, with the cells pooled. A participation ratio is 1 where all atoms share a mode's energy equally.", "known_error": "They weren't checked against measurements. In four cells of various glasses, VASP's wavenumbers agreed within about 5 cm⁻¹ (root mean square). So small a cell describes the lowest band poorly, and overstates a localised mode's participation ratio.", "columns": ["per cent of the modes", "their mean diffusivity in mm²/s", "per cent of the conductivity at 300 K", "their mean participation ratio at Γ", "per cent of the infrared intensity at Γ, by the Born charges of every cell"], "by_wavenumber_per_cm": {"0 to 50": [2.1, 0.756, 6.4, 0.19, 0.2], "50 to 100": [9.2, 0.432, 15.9, 0.23, 0.8], "100 to 150": [10.8, 0.359, 15.4, 0.26, 1.5], "150 to 200": [9.4, 0.297, 10.7, 0.31, 3.4], "200 to 250": [7.5, 0.211, 5.8, 0.33, 6.3], "250 to 300": [6.5, 0.242, 5.6, 0.32, 11.3], "300 to 350": [6.9, 0.289, 6.6, 0.32, 16.7], "350 to 400": [6.9, 0.31, 6.7, 0.33, 14.1], "400 to 450": [7.3, 0.318, 6.7, 0.32, 12.6], "450 to 500": [7.1, 0.303, 5.8, 0.31, 10.1], "500 to 550": [6.6, 0.292, 4.7, 0.31, 7.3], "550 to 600": [5.7, 0.291, 3.7, 0.28, 5.8], "600 to 650": [4.1, 0.306, 2.5, 0.28, 3.5], "650 to 700": [3.4, 0.291, 1.8, 0.25, 2.1], "700 to 750": [3.3, 0.216, 1.2, 0.2, 1.9], "750 to 800": [2.5, 0.113, 0.4, 0.12, 1.3], "800 to 850": [0.9, 0.067, 0.1, 0.07, 1.0], "850 to 900": [0.1, 0.034, 0.0, 0.02, 0.2]}}, "dielectric_response": {"method": "Perturbation theory in r²SCAN+rVV10 by our DFT code, on a shifted 2×2×2 mesh, with the ions' part from the harmonic modes at Γ. One soft mode can dominate that part in a cell, so these are medians over every cell.", "known_error": "These weren't themselves checked against measurements. In 356 oxide cells both constants were a median 2% above those of a method in VASP, whose static constant erred by about 25% against measured oxides. That one was 1.6 to 1.8 times too high for five of nine films with much La or Zr, and only 0.4 to 0.6 of the four highest measured constants, those of Nb₂O₅, SrTa₂O₆, LaLuO₃ and a bismuth borate.", "electronic_dielectric_constant": 4.28, "static_dielectric_constant": 19.3, "mean_born_charges_e": {"Hf": 4.9, "Lu": 3.79, "O": -2.45, "Ti": 4.59}}, "notes_on_the_results": {"remarks": ["2 of the 6 melts showed Bragg peaks at first, and ended amorphous only when cooled again, faster.", "One melt gave no relaxation. The relaxation stalled."]}, "run_times": ["r²SCAN+rVV10 relaxation, perturbation theory with a field and Allen–Feldman sums in our DFT code, 5 runs (97 to 100 atoms): 830 to 1,072 s each on 16 vCPUs (AMD EPYC)."]}